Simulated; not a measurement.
{"formula": "KHF2", "space_group": "I4/mcm", "property": "point defect", "of": {"defect": "interstitial Cu"}, "method": {"name": "HSE06 supercell at one k-point, with the atoms held where r²SCAN left them after a search in PBEsol, and corrected for its size", "program": "VASP 6.6.1, with our DFT code for the band gap and the permittivities, and pydefect 0.10.1 for the correction", "known_error": "Twelve levels of V to Ni in five semiconductors, none an oxide or halide, lay 0.2 eV too near the valence band on average and up to 0.75."}, "notes": ["Charges from +3 to −1 were calculated, in a supercell of 64 atoms whose images lie 10.4 Å apart. There, at one mean-value k-point, away from Γ, VASP relaxed twelve defect structures with PBEsol, and then, with r²SCAN, the best at each charge that the defect held. A relaxation stops, often at its first step in the second functional, once it is predicted to gain under 4 meV more in the first or 8 meV in the second, and that gain is counted. One that runs out of steps may have up to 50 meV left. The size correction (after Kumagai and Oba) uses a static permittivity of 4.5 to 6.9 by axis.", "VASP then ran HSE06 on five of the defect's structures and on the perfect cell, with the atoms held. Those are the states that were stable in r²SCAN or might become so, with any other spin that lay lowest in PBEsol but that neither of the two could hold, and the hybrid hasn't tested any other charge. The valence-band top is the perfect cell's highest level, moved by r²SCAN's step from its k-point to the true top, and the gap of 9.4 eV is HSE06's by our DFT code.", "The remaining notes are on the crystal's structure and ground state.", "The gap of a halide in r²SCAN is typically 25 to 35% too narrow, by our tests."], "caution": "Some of these results are doubtful; see the notes after them.", "structure": {"cell": {"a": 5.615, "c": 6.731}, "sites": [["K", "4a", 0, 0, 0.25], ["H", "4d", 0, 0.5, 0], ["F", "8h", 0.1434, 0.6434, 0]], "relaxed_in": "r²SCAN", "starting_structure": "a measured one from the Crystallography Open Database"}, "values": {"host_band_gap_eV": 9.4, "stable_charges": [2, 1, 0, -1], "transition_levels": [{"charges": "+2/+1", "above_valence_band_eV": 3.59, "below_conduction_band_eV": 5.81}, {"charges": "+1/0", "above_valence_band_eV": 7.36, "below_conduction_band_eV": 2.04}, {"charges": "0/-1", "above_valence_band_eV": 7.5, "below_conduction_band_eV": 1.9}]}, "ground_state": {"method": "r²SCAN", "program": "our DFT code", "energy_above_hull_meV_per_atom": 0, "magnetic_order": "none"}, "notes_on_the_results": {"notes": ["As the Fermi level rises through the gap, the defect's charge goes from +2 to +1, then 0, then −1. (+2/+1) lies 3.59 eV above the valence-band top and 5.81 eV below the conduction-band bottom. (+1/0) lies 7.36 eV above the valence-band top and 2.04 eV below the conduction-band bottom. (0/−1) lies 7.50 eV above the valence-band top and 1.90 eV below the conduction-band bottom.", "Counting from the valence-band top, the study from r²SCAN's energies, in the same gap, has (+2/+1) at 3.47 eV; (+1/0) at 7.28 eV; (0/−1) at 7.35 eV.", "At a charge of +1, it has 2 F at 1.84 to 1.87 Å, and 2 K atoms have moved 0.7 to 0.8 Å away from it. At a charge of +2, with one unpaired electron and 80% of the atoms' spin on one Cu, it has 4 F at 1.85 to 1.92 Å, and one K atom has moved 1.5 Å away from it. At a charge of 0, with one unpaired electron and 56% of the atoms' spin on one Cu, it has 1 F at 2.05 Å and 1 H at 2.10 Å, and one F atom has moved 1.4 Å away from it. At a charge of −1, it has 1 H at 2.25 Å, 2 F at 2.60 to 2.70 Å and 2 K at 2.78 Å, and one F atom has moved 2.0 Å away from it.", "At a charge of −1 at least one starting structure didn't settle, or rearranged the whole cell, and is left out. Where Cu has a partly filled d or f shell, its levels are less sure, since its structures and spins come from semilocal functionals, and a hybrid too can misplace such a shell.", "Each charge's spin was chosen at a k-point that splits degenerate levels, and in PBEsol unless another came close there, so a higher one may be the true one. Only its likeliest places were calculated, so a lower one may have been missed. At a charge of −1 it has pushed one F so far that it may have taken that atom's site, and left that atom as the interstitial. The two may then cost less apart. Only the nearest neighbours are listed, so longer bonds may be left out.", "The charge 0 is stable by only 0.07 eV, which is within this method's error, so it may not be stable at all. HSE06 often makes so wide a gap too narrow, by a few tenths of an eV or, in the widest, by over 2 eV, so levels may lie further from one edge or both than is given, and one just inside the true gap may be missed."]}, "run_times": {"this_property": ["Our DFT code, r²SCAN single point (8 atoms, 5×5×5 k-mesh): 5 s on 4 vCPUs (AMD EPYC).", "Our DFT code, HSE06 single point with band energies, 2 runs (8 atoms, 75 k-points): 11 s (bands at 1 k-point) and 13 s (bands at 2 k-points) on 16 vCPUs (AMD EPYC).", "Our DFT code, r²SCAN single point with band energies (8 atoms, 6×6×6 k-mesh, bands at 4 k-points): 6 s on 4 vCPUs (AMD EPYC).", "Our DFT code, r²SCAN DFPT Γ-point phonons, permittivity and Born charges with their ground state (8 atoms, 5×5×5 k-mesh, further k-points of its own for the field's response): 14 s on 16 vCPUs (AMD EPYC).", "pydefect, finite-size charge corrections, 19 runs: 2 to 3 s each on 4 vCPUs (AMD EPYC), summing to 42 s.", "Its runs, timed or not, include those on the perfect crystal, and the semilocal search for the defect's structures."]}}